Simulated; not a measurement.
{"formula": "Sr2YbCu2O4Cl2", "space_group": "I4/mmm", "property": "Bader charges", "method": {"name": "r²SCAN+U (U = 3 eV on Cu), with Bader's analysis of the density", "program": "our DFT code", "known_error": "In our tests on over 100 crystals, our DFT code's and VASP's mean charges of an element differed by 0.01 e in the median, and by about 0.3 e at most, in perchlorates, where our DFT code's match a calculation with all the electrons."}, "notes": ["A Bader charge is not an oxidation state: in a salt it's usually smaller, and in an alloy it also counts how the atoms share the space.", "Our own script averages the atoms' charges, and gives any maximum of the density on a bond between two like atoms of a non-metal or metalloid to those atoms.", "Electrons between the atoms, as in an electride, count as an atom's unless the density has a maximum there.", "The values leave out spin–orbit coupling.", "The remaining notes are on the crystal's structure and ground state.", "r²SCAN binds trivalent Yb too weakly, by about 0.6 eV for each Yb atom beyond its usual error, and divalent YbCl₂ by 0.4, in our tests against measurement. It also puts Yb's filled 4f levels too high, which narrows the gap of a compound of divalent Yb or closes it.", "r²SCAN+U can choose the wrong magnetic order, or give one to a crystal that really has none."], "caution": "The crystal's structure or ground state is in some doubt; see the notes after the results.", "values": {"mean_charges_e": {"Sr": 1.6, "Yb": 1.98, "Cu": 0.87, "O": -1.32, "Cl": -0.82}, "mean_basin_volumes_Å3": {"Sr": 16.7, "Yb": 12.5, "Cu": 10.4, "O": 12.0, "Cl": 27.7}}, "structure": {"cell": {"a": 3.944, "c": 21.885}, "sites": [["Sr", "4e", 0, 0, 0.1471], ["Yb", "2a", 0, 0, 0], ["Cu", "4e", 0, 0, 0.4349], ["O", "8g", 0, 0.5, 0.0674], ["Cl", "4e", 0, 0, 0.2988]], "relaxed_in": "r²SCAN+U (U = 3 eV on Cu)", "starting_structure": "a calculated one from the Open Quantum Materials Database"}, "ground_state": {"method": "r²SCAN+U", "program": "our DFT code", "energy_above_hull_meV_per_atom": 75, "magnetic_order": "antiferromagnetic"}, "notes_on_the_results": {"notes": ["The remaining notes are on the crystal's structure and ground state.", "The crystal comes out as a metal with its U, which suits insulators: a U favours moments, and an order of charges or orbitals that would open a gap can be missed."]}, "run_times": {"this_property": ["Our DFT code, r²SCAN+U single point with Bader charges (22 atoms, 400 k-points, spin-polarised): 3.8 min on 32 vCPUs (Intel Xeon)."]}}